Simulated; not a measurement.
{"formula": "AgMnTaS4", "space_group": "Imma", "property": "altermagnetism and spin splitting", "method": {"name": "r²SCAN", "program": "The DFT code and BoltzTraP2 26.3.1", "known_error": "Its classing of a given order agreed with a second analysis for all 137 antiferromagnets in our tests, and r²SCAN overstated the largest splitting by 40% in the one metal that we set against photoemission (Yang et al., arXiv:2405.12575)."}, "notes": ["These values belong to the calculated collinear order, which may well not be the real one, and another order would have others.", "The remaining notes are on the crystal's structure and ground state.", "Without a U, r²SCAN can turn an insulating sulfide or selenide with moments into a metal, as r²SCAN did GaV₄S₈ in our tests, though most such metals had no gap in HSE06 either.", "r²SCAN can give a metal moments that are too large, or that the real one lacks, and can choose the wrong order."], "caution": "Some of these results are doubtful; see the notes after them.", "structure": {"cell": {"a": 7.147, "b": 7.343, "c": 10.931}, "sites": [["Ag", "4e", 0, 0.25, 0.612], ["Mn", "4a", 0, 0, 0], ["Ta", "4c", 0.25, 0.25, 0.25], ["S", "8h", 0, 0.0181, 0.248], ["S", "8i", 0.2283, 0.25, 0.0261]], "relaxed_in": "r²SCAN", "starting_structure": "a calculated one from the Alexandria database"}, "values": {"is_altermagnet": true, "largest_spin_moment_within_a_sphere_μB": 4.13, "wave_type": "d", "mean_splitting_in_the_top_1_eV_of_filled_states_eV": 0.126, "mean_splitting_in_the_bottom_1_eV_of_empty_states_eV": 0.09, "largest_splitting_in_those_filled_states_eV": 0.88, "largest_spin_polarisation_of_a_current_percent": 48, "is_clearly_below_other_sorts_of_order": false, "best_other_order_less_best_altermagnet_meV_per_magnetic_atom": 2.9}, "ground_state": {"method": "r²SCAN", "program": "dft", "energy_above_hull_meV_per_atom": 27, "magnetic_order": "antiferromagnetic"}, "notes_on_the_results": {"notes": ["In the calculated order, spins are opposed in all of the Mn–Mn pairs at 3.67 Å. The real crystal's pattern can be another.", "It is an altermagnet, of d-wave type. No translation or inversion takes one spin's atoms to the other's, but a twofold rotation does. So the two spins' bands are split, with a sign that changes across two surfaces through Γ. Of the orders that were searched, the best that isn't an altermagnet lies within 4 meV per Mn of it, which is too close to rank. That compares the best order of each sort on the structure and k-points of the search's rougher runs, and so leaves out what each gains by relaxing. An order that alternates from cell to cell is no altermagnet. For each of the 4 distinct ways to double the cell, the one that is most like this order was also run, with no atom moved from this order's own relaxed structure. The lowest of those, which alternates across the (101) planes, lies 6.9 meV per Mn higher. The energy that is given for the best other order counts the lowest of the doubled cells too.", "The splittings leave out spin–orbit coupling, and are between each band and the same band of the other spin at its k-point. A mean splitting is over a mesh of 251 k-points that is skewed to keep off the planes where symmetry allows no splitting. The largest splitting found in the top 1 eV of the filled states is 0.88 eV, between −0.74 and +0.14 eV from the Fermi level, at a point near k = (0.11, 0.44, 0.56). Bands are paired in order of energy, which understates a splitting where they cross. By BoltzTraP2, at 300 K and with one relaxation time for both spins, a current is polarised by up to 48%, one way along [0 3 2] and the other way along [0 3 −2]. Here k is in the reciprocal axes of the conventional cell."]}, "run_times": {"this_property": ["r²SCAN single point with band energies (14 atoms, 384 k-points, bands at 125 k-points, spin-polarised): 45 s on 16 vCPUs (AMD EPYC).", "BoltzTraP2, band interpolation and Boltzmann transport for one spin (14 atoms, 4 bands, 205 irreducible k-points): 3 s on 16 vCPUs (AMD EPYC).", "r²SCAN single point, 5 runs (spin-polarised): from 18 s (14 atoms, 6×6×6 k-mesh) to 59 s (28 atoms, 108 k-points) on 16 vCPUs (AMD EPYC), summing to 3.3 min.", "Together these used 66 vCPU-minutes."]}}